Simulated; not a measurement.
{"material": "amorphous SiO₂/largely crystalline HfO₂ with an oxide layer of 50% Cs and 50% Sc", "family": "dipole layers between amorphous silica and largely crystalline hafnia", "design": {"dopant": "Cs", "codopant": "Sc", "share": 50}, "added_cations_1e14_per_cm2": {"Cs": 3.63, "Sc": 3.63}, "method": "Learned potentials made this structure. NEP89 quenched the two films, and PET-MAD relaxed them, and then, with every mass set to 25 u, melted the middle of the stack at 5000 K, held it at 3200 K for 4.5 ps, cooled it to 1400 K in 9 ps and then to 100 K, and relaxed it. r²SCAN at 500 eV (PAW, Γ point, dipole correction) then relaxed it for up to 12 steps, towards 0.12 eV/Å. Atoms tagged 0 stayed where the potentials put them, and those tagged 2 moved as one body. The undoped stacks' and crystalline oxides' values were calculated beforehand in the DFT code, with the same PAW files. A threshold shift is the vacuum step of a blank, which is the same stack with a layer of HfO₂, less this stack's.", "check_against_measurements": "This method missed its check: for six elements, differences between mean shifts were 0.32 V off, where 0.25 was allowed and predicting no change gives 0.44. That supports a large change's direction, and not its size. The other quantities are unchecked. No measured shift was compared for Cs. Measured with Sc alone, in other stacks: −0.05 V for a whole film of its oxide, with fixed charge taken out (Adachi et al., ECS Transactions 11(4), 157, 2007).", "limits": "There is no silicon channel, gate metal or fixed charge, and the layer was put at the interface by hand. The potentials have no explicit long-range electrostatics. PET-MAD's energies favour large dipoles more than r²SCAN's do, so it probably exaggerates differences between layers. The slab's free faces can set its gap. The melt's height is fixed by an assumed volume for each oxide, which the added thickness mostly repeats.", "note": "This is one small glass. Its step scatters from glass to glass by 0.6 to 1.2 V, depending on the layer, so only the mean of many is a prediction. A state's shares are as the DFT code divides it among the atoms, and another division would give other shares.", "zero_of_the_shifts": "The blank only adds HfO₂ to HfO₂, which should shift nothing, yet its vacuum step lies 0.26 ± 0.05 V from that of the stack with no layer, for an unknown cause. So the zero of these shifts is unsure by about that much, and those from the blank were mostly more negative than the measured ones.", "threshold_shift_of_all_cells_V": {"mean": -1.004, "standard_error": 0.094, "cells": 127, "mean_from_the_stack_with_no_layer": -0.738}, "r2SCAN": {"vacuum_step_hafnia_less_silica_eV": 0.946, "slab_gap_eV": 3.107, "highest_filled_state_shares": {"O": 0.95, "Si": 0.0, "Hf": 0.05, "Sc": 0.0, "Cs": 0.0}, "lowest_empty_state_shares": {"O": 0.7, "Si": 0.26, "Hf": 0.0, "Sc": 0.01, "Cs": 0.03}, "threshold_shift_V": -2.808, "largest_force_left_eV_per_angstrom": 0.12, "dopants": {"Cs": {"effective_coordination_number": 5.01, "oxygen_bond_angstrom": 3.071, "share_of_its_oxygens_on_Si": 0.47, "share_of_its_oxygens_on_Hf": 0.41}, "Sc": {"effective_coordination_number": 3.95, "oxygen_bond_angstrom": 1.987, "share_of_its_oxygens_on_Si": 0.08, "share_of_its_oxygens_on_Hf": 0.75}}, "Si_O_Si_bridges": 47, "oxygens_on_one_Si": 2, "O_O_bonds": 0}, "structure_from_the_learned_potentials": {"cell_angstrom": [10.5, 10.5, 30.0], "elements": "O O O O Si O Si O O O O O Si O O Si Si Si O Si Si O O O Si O Si O O Si O O O Si O O O O O Si Si O O Si O O O O O Si Si O O O O O O Si Si O Si O O O Si Si O O Si O O Si O Hf Hf O O O O O O O O O O O O Hf O O Hf Hf O O O Hf Hf O O Hf O Hf Hf O Hf Hf Hf Hf O O Hf O Hf O O O O O O O O O O Hf O O O O Hf Hf Hf Hf O O O O Hf O Hf O O Hf O O Sc Cs Sc Cs O Cs O O O Sc Sc O Cs O O O", "tags": "0100111100100001010001101111000100100000111011001000101111110001101011012121122222111221122212221112111211211122221211112111212221121222222121111111111111111111", "positions_angstrom": [[7.958, 3.794, 7.833], [6.074, 8.506, 10.264], [5.118, 6.359, 5.533], [9.864, 5.05, 6.282], [2.886, 9.726, 9.7], [0.777, 2.809, 9.976], [3.372, 4.434, 11.236], [6.345, 10.068, 12.31], [9.252, 0.925, 7.984], [0.346, 1.408, 5.851], [4.918, 4.109, 11.771], [6.62, 9.999, 7.847], [1.799, 3.466, 8.795], [5.679, 4.941, 7.621], [5.818, 0.955, 5.674], [0.225, 7.635, 12.139], [1.825, 1.175, 6.529], [5.989, 8.508, 11.892], [1.164, 7.209, 6.74], [4.845, 2.131, 6.224], [5.746, 4.946, 5.989], [6.554, 3.603, 9.884], [6.745, 2.218, 12.085], [1.703, 10.051, 6.534], [0.92, 1.316, 10.593], [4.563, 8.0, 12.536], [8.072, 6.345, 11.926], [7.502, 4.817, 12.089], [5.318, 7.782, 7.862], [0.31, 5.913, 7.314], [3.46, 8.271, 6.188], [2.414, 3.822, 12.304], [8.858, 8.914, 9.013], [5.643, 9.071, 8.796], [2.836, 8.822, 11.019], [2.117, 8.838, 8.613], [7.311, 4.863, 5.524], [4.976, 3.59, 5.472], [1.847, 2.175, 7.817], [2.095, 8.552, 7.014], [9.398, 7.486, 9.555], [10.243, 9.101, 12.549], [7.802, 0.526, 10.287], [9.296, 1.217, 6.355], [9.567, 6.544, 12.613], [3.122, 3.888, 9.664], [4.357, 10.012, 9.114], [9.771, 6.56, 8.339], [8.24, 6.685, 10.359], [6.4, 3.652, 8.305], [5.002, 7.804, 6.262], [8.697, 2.614, 5.778], [0.202, 7.592, 10.521], [8.28, 0.032, 5.805], [10.361, 0.21, 10.097], [8.708, 0.698, 12.829], [3.385, 6.099, 11.09], [8.994, 0.015, 9.28], [7.418, 0.744, 11.851], [1.726, 7.304, 12.717], [6.719, 10.214, 6.209], [3.318, 1.574, 5.951], [5.481, 2.404, 7.734], [0.714, 1.179, 12.22], [10.234, 0.133, 13.078], [8.514, 4.124, 6.336], [2.363, 0.682, 10.181], [6.064, 8.851, 5.585], [6.431, 3.711, 11.468], [7.07, 7.472, 12.525], [1.253, 4.799, 8.046], [3.142, 7.48, 11.859], [6.319, 2.516, 22.704], [8.87, 9.539, 20.398], [7.783, 2.514, 24.097], [10.206, 7.732, 20.827], [10.176, 4.327, 20.809], [1.066, 6.017, 22.707], [1.066, 9.521, 22.704], [1.068, 2.52, 22.714], [9.041, 9.53, 22.506], [3.83, 7.77, 24.463], [10.352, 9.565, 19.019], [10.111, 2.56, 18.919], [2.408, 4.279, 20.641], [6.636, 4.262, 24.526], [3.793, 9.531, 22.507], [0.884, 0.943, 19.066], [7.399, 2.4, 18.84], [3.828, 4.268, 24.473], [5.206, 7.765, 22.997], [7.788, 6.014, 24.095], [6.13, 4.344, 17.025], [1.391, 7.769, 24.516], [9.044, 2.518, 22.514], [5.2, 0.767, 22.996], [6.125, 4.192, 19.045], [7.432, 9.606, 18.876], [3.13, 9.624, 15.646], [10.45, 0.77, 22.999], [4.934, 0.739, 20.889], [6.238, 7.813, 19.147], [3.551, 9.477, 20.36], [6.641, 7.765, 24.522], [3.508, 5.994, 20.404], [6.266, 0.782, 19.366], [7.788, 9.518, 24.093], [3.524, 2.539, 20.386], [10.163, 0.832, 20.86], [2.408, 7.8, 20.659], [2.538, 6.017, 24.093], [6.315, 9.516, 22.707], [2.537, 2.518, 24.101], [9.076, 4.269, 24.47], [2.433, 0.672, 20.408], [1.384, 0.767, 24.525], [4.934, 9.672, 18.774], [4.974, 6.005, 19.049], [2.154, 6.027, 18.836], [7.649, 4.339, 20.455], [9.075, 0.766, 24.471], [7.694, 7.763, 20.605], [4.922, 4.18, 20.842], [8.797, 6.051, 20.365], [6.633, 0.767, 24.522], [2.507, 9.085, 18.48], [3.826, 0.77, 24.47], [1.387, 4.271, 24.528], [10.453, 7.77, 22.994], [8.779, 2.557, 20.42], [0.995, 7.779, 19.1], [10.452, 4.266, 23.002], [0.71, 4.415, 17.002], [9.043, 6.02, 22.51], [9.08, 7.771, 24.463], [3.795, 6.014, 22.51], [2.537, 9.521, 24.091], [3.793, 2.522, 22.515], [5.2, 4.263, 23.001], [10.107, 6.1, 18.801], [6.317, 6.013, 22.711], [0.96, 4.284, 19.067], [4.975, 7.891, 20.802], [8.611, 5.853, 15.731], [4.017, 8.824, 17.121], [3.62, 0.934, 13.225], [6.915, 6.058, 16.638], [10.499, 3.894, 13.509], [5.723, 7.72, 17.044], [3.368, 3.346, 16.321], [2.162, 2.625, 18.828], [7.473, 6.183, 18.596], [4.901, 2.447, 18.889], [1.198, 9.681, 16.113], [10.244, 6.075, 16.748], [0.686, 7.839, 16.906], [8.856, 2.21, 16.339], [7.671, 0.779, 20.784], [0.188, 0.143, 14.58], [0.964, 0.76, 17.127]]}, "structure_after_r2SCAN": {"cell_angstrom": [10.5, 10.5, 30.0], "elements": "O O O O Si O Si O O O O O Si O O Si Si Si O Si Si O O O Si O Si O O Si O O O Si O O O O O Si Si O O Si O O O O O Si Si O O O O O O Si Si O Si O O O Si Si O O Si O O Si O Hf Hf O O O O O O O O O O O O Hf O O Hf Hf O O O Hf Hf O O Hf O Hf Hf O Hf Hf Hf Hf O O Hf O Hf O O O O O O O O O O Hf O O O O Hf Hf Hf Hf O O O O Hf O Hf O O Hf O O Sc Cs Sc Cs O Cs O O O Sc Sc O Cs O O O", "tags": "0100111100100001010001101111000100100000111011001000101111110001101011012121122222111221122212221112111211211122221211112111212221121222222121111111111111111111", "positions_angstrom": [[7.958, 3.794, 7.833], [6.074, 8.487, 10.245], [5.118, 6.359, 5.533], [9.864, 5.05, 6.282], [2.88, 9.739, 9.705], [0.768, 2.818, 9.952], [3.366, 4.488, 11.191], [6.271, 10.108, 12.247], [9.252, 0.925, 7.984], [0.346, 1.408, 5.851], [4.905, 4.152, 11.745], [6.62, 9.999, 7.847], [1.799, 3.466, 8.795], [5.679, 4.941, 7.621], [5.818, 0.955, 5.674], [0.236, 7.722, 12.244], [1.825, 1.175, 6.529], [5.973, 8.53, 11.877], [1.164, 7.209, 6.74], [4.845, 2.131, 6.224], [5.746, 4.946, 5.989], [6.557, 3.648, 9.879], [6.737, 2.249, 12.05], [1.703, 10.051, 6.534], [0.898, 1.332, 10.602], [4.567, 7.975, 12.518], [8.093, 6.379, 11.955], [7.481, 4.86, 12.117], [5.318, 7.782, 7.862], [0.31, 5.913, 7.314], [3.46, 8.271, 6.188], [2.373, 3.922, 12.248], [8.858, 8.914, 9.013], [5.643, 9.071, 8.796], [2.833, 8.844, 11.02], [2.117, 8.838, 8.613], [7.311, 4.863, 5.524], [4.976, 3.59, 5.472], [1.847, 2.175, 7.817], [2.095, 8.552, 7.014], [9.409, 7.496, 9.58], [10.441, 9.185, 12.837], [7.719, 0.547, 10.205], [9.296, 1.217, 6.355], [9.566, 6.612, 12.678], [3.136, 3.893, 9.632], [4.357, 10.012, 9.114], [9.771, 6.56, 8.339], [8.282, 6.652, 10.374], [6.4, 3.652, 8.305], [5.002, 7.804, 6.262], [8.697, 2.614, 5.778], [0.141, 7.735, 10.613], [8.28, 0.032, 5.805], [10.31, 0.242, 10.128], [8.686, 0.625, 12.667], [3.393, 6.142, 10.997], [8.966, 0.02, 9.285], [7.364, 0.759, 11.785], [1.753, 7.282, 12.706], [6.719, 10.214, 6.209], [3.318, 1.574, 5.951], [5.481, 2.404, 7.734], [0.724, 1.232, 12.217], [10.209, 0.28, 13.147], [8.514, 4.124, 6.336], [2.325, 0.69, 10.137], [6.064, 8.851, 5.585], [6.426, 3.754, 11.466], [7.093, 7.534, 12.491], [1.253, 4.799, 8.046], [3.142, 7.488, 11.832], [5.764, 4.205, 22.929], [8.341, 11.223, 20.618], [7.229, 4.203, 24.321], [9.661, 9.409, 21.036], [9.631, 5.998, 21.023], [0.511, 7.706, 22.932], [0.511, 11.21, 22.928], [0.514, 4.209, 22.938], [8.487, 11.219, 22.731], [3.275, 9.459, 24.688], [9.795, 11.23, 19.193], [9.554, 4.239, 19.108], [1.86, 5.938, 20.848], [6.081, 5.951, 24.751], [3.238, 11.22, 22.732], [0.313, 2.617, 19.201], [6.844, 4.083, 19.083], [3.273, 5.957, 24.698], [4.651, 9.454, 23.222], [7.233, 7.702, 24.32], [5.564, 5.995, 17.28], [0.836, 9.458, 24.741], [8.489, 4.206, 22.739], [4.645, 2.456, 23.221], [5.577, 5.875, 19.316], [6.89, 11.285, 19.121], [2.72, 11.195, 15.955], [9.895, 2.458, 23.223], [4.363, 2.419, 21.114], [5.722, 9.487, 19.432], [2.986, 11.172, 20.607], [6.086, 9.453, 24.747], [2.965, 7.672, 20.633], [5.722, 2.454, 19.618], [7.234, 11.207, 24.318], [2.958, 4.194, 20.61], [9.621, 2.512, 21.038], [1.864, 9.493, 20.867], [1.983, 7.706, 24.318], [5.76, 11.205, 22.932], [1.982, 4.207, 24.326], [8.521, 5.957, 24.695], [1.853, 2.344, 20.588], [0.829, 2.456, 24.75], [4.383, 11.312, 19.034], [4.405, 7.723, 19.251], [1.613, 7.703, 19.077], [7.1, 6.002, 20.717], [8.52, 2.455, 24.696], [7.166, 9.438, 20.849], [4.361, 5.882, 21.052], [8.262, 7.703, 20.596], [6.078, 2.456, 24.747], [1.903, 10.81, 18.662], [3.271, 2.458, 24.694], [0.833, 5.96, 24.752], [9.898, 9.458, 23.219], [8.244, 4.229, 20.647], [0.442, 9.427, 19.339], [9.897, 5.955, 23.227], [0.228, 6.044, 17.215], [8.488, 7.708, 22.735], [8.525, 9.46, 24.688], [3.241, 7.703, 22.735], [1.982, 11.21, 24.316], [3.238, 4.21, 22.74], [4.645, 5.952, 23.226], [9.556, 7.734, 19.002], [5.762, 7.701, 22.936], [0.433, 5.948, 19.285], [4.428, 9.569, 21.045], [8.051, 7.46, 16.02], [3.51, 10.349, 17.451], [3.665, 1.317, 13.354], [6.365, 7.717, 16.923], [10.725, 3.873, 13.941], [5.278, 9.416, 17.284], [2.942, 4.669, 16.569], [1.616, 4.273, 19.022], [6.91, 7.809, 18.883], [4.347, 4.111, 19.129], [0.776, 11.202, 16.508], [9.742, 7.681, 16.943], [0.22, 9.396, 17.176], [8.149, 4.258, 16.584], [7.118, 2.459, 21.024], [-0.055, 0.717, 14.627], [0.333, 2.458, 17.203]]}, "run_times": ["melt and quench of 2 cells with the learned potential PET-MAD, 64 runs (160 atoms): 2,066 to 4,854 s each on 4 vCPUs (AMD EPYC, Intel Xeon).", "r²SCAN relaxation, 127 runs (160 atoms): 124 to 1,353 s each on 16 vCPUs (AMD EPYC, Intel Xeon).", "HSE06 single point, 4 runs (160 atoms): 469 to 1,361 s each on 16 vCPUs (AMD EPYC, Intel Xeon)."]}